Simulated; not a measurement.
{"formula": "Sr2Cu3InSn4", "space_group": "P-4m2", "property": "plasma frequency and Fermi velocity", "method": {"name": "r²SCAN", "program": "The DFT code and BoltzTraP2 26.3.1", "known_error": "In our tests on 28 metals, its plasma frequencies missed the measured ones by 13% in the median and were mostly too high, most of all in the magnets Fe and FeSn, at 1.7 and 2.6 times the measured."}, "notes": ["BoltzTraP2 interpolated the bands from 3872 irreducible k-points. The sums over the Fermi surface are at 300 K, without spin–orbit coupling. The plasma frequency is Drude's, unscreened. All electrons are taken to have one mean free path λ, which isn't calculated. Correlations that make electrons heavier are left out.", "The remaining notes are on the crystal's structure and ground state.", "r²SCAN puts grey tin, the reference for Sn, about 0.1 eV per atom too far below white tin, the metal (against the real difference in Mehl et al., arXiv:2010.07168). So a metal's formation energy can be about 0.1 eV too high for each Sn atom, as our fit to measured intermetallics also finds, with a wide scatter. That changes its energy above the hull only where elemental Sn is a competing phase."], "structure": {"cell": {"a": 4.503, "c": 11.616}, "sites": [["Sr", "2g", 0, 0.5, 0.2591], ["Cu", "1a", 0, 0, 0], ["Cu", "2g", 0, 0.5, 0.6294], ["In", "1b", 0.5, 0.5, 0], ["Sn", "1c", 0.5, 0.5, 0.5], ["Sn", "1d", 0, 0, 0.5], ["Sn", "2g", 0, 0.5, 0.8517]], "relaxed_in": "r²SCAN", "starting_structure": "a calculated one from the Alexandria database"}, "values": {"plasma_frequency_eV": 4.42, "rms_fermi_velocity_1e5_m_per_s": 7.64, "resistivity_times_mean_free_path_1e-16_ohm_m2": 20.5, "lowest_plasma_frequency_eV": 2.19, "highest_plasma_frequency_eV": 5.19, "resistivity_times_mean_free_path_along_best_axis_1e-16_ohm_m2": 15.3, "resistivity_times_mean_free_path_along_worst_axis_1e-16_ohm_m2": 62.3}, "ground_state": {"method": "r²SCAN", "program": "dft", "energy_above_hull_meV_per_atom": 22, "magnetic_order": "none"}, "notes_on_the_results": {"notes": ["The plasma frequency is 5.19 eV in the ab plane and 2.19 along c, with a root mean square of 4.42. On their own k-mesh, these sums have 0.30 states per eV and atom at the Fermi level.", "The resistivity times λ is 15.3 × 10⁻¹⁶ Ω m² in the ab plane and 62.3 along c, with a harmonic mean of 20.5."]}, "run_times": {"this_property": ["r²SCAN single point with band energies (10 atoms, 196 k-points, bands at 42 k-points): 29 s on 4 vCPUs (AMD EPYC).", "r²SCAN single point with band energies, 12 runs (10 atoms, 196 k-points): from 17 s (bands at 234 k-points) to 79 s (bands at 1,386 k-points) on 16 vCPUs (AMD EPYC), summing to 8.8 min.", "BoltzTraP2, band interpolation and Boltzmann transport, 5 runs (10 atoms, 4 bands): from 5 s (98 irreducible k-points) to 16 s (1,386 irreducible k-points) on 4 vCPUs (Intel Xeon), summing to 43 s.", "BoltzTraP2, band interpolation and Boltzmann transport (10 atoms, 4 bands, 3,872 irreducible k-points): 66 s on 32 vCPUs (AMD EPYC).", "Together these used 3.0 vCPU-hours."]}}